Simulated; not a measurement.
{"defect": "one of the stack's own Si–Si bonds", "passivant": "S", "place": "1.6 Å into the Si₀.₅Ge₀.₅ from interface 1, strained Si₀.₅Ge₀.₅(001) under SiO₂", "stack": "SiO₂ on strained Si₀.₅Ge₀.₅(001)", "series": ["the passivants of one bond (at Si89–Si104, one of the stack's own Si–Si bonds) in a stack of SiO₂ on strained Si₀.₅Ge₀.₅(001), by the passivant"], "model": "The clean cell has 208 atoms and is 10.9 × 10.9 Å in the plane. It repeats 18 Å of Si₀.₅Ge₀.₅ and 12 Å of amorphous SiO₂, with no vacuum. In the plane the Si₀.₅Ge₀.₅ has r²SCAN's lattice constant of Si (a = 5.444 Å). The alloy is ordered, but its atoms that bond to the film's anions are all Si, and so are those that bear H. Its band edges are those of a 16-atom cell, which in r²SCAN lay within 0.06 eV (about 10% of the gap) of the mean of six random 64-atom ones. The film is one small, fully bonded network of about 2.2 g/cm³, which stands in for the glass. The channel's atoms with one, two and three bonds to O number 2, 5 and 2 at interface 1, and 2, 5 and 0 at interface 2. The cell has the bonds of a model of SiO₂ on Si(001). That is one of 48 networks that were annealed by switching bonds under a model of springs, with six H atoms on chosen sorts of site. The learned potential PET-MAD relaxed the lowest, and r²SCAN chose among eight for a low energy, a clean gap, a small field in the channel and a usual density. The cell was aged until 47 anneals and pushes with PET-MAD proposed nothing that r²SCAN put 0.01 eV lower. r²SCAN then relaxed its atoms and its period. A real interface has many local structures, and this is only one. The disorder of so small a cell leaves a built-in field of about 0.5 V/nm in the film, in HSE06, which shifts its levels with depth.", "method": "Plane-wave PAW DFT in our DFT code, with waves that fade out about a cutoff of 510 eV and end at 561, the one k-point (¼, ¼, ¼) and 0.01 eV of Gaussian smearing. The meta-GGA r²SCAN and the screened hybrid HSE06 each relaxed all the atoms, at a fixed lattice. The learned potential PET-MAD, which knows no charge, relaxed 44 starts of the bare defect and 74 with the passivant, and proposed their forms. Rough neutral single points, and then the relaxed states' orbitals, suggested which charges could be stable with the Fermi level between about -1.6 and 2.5 eV on HSE06's scale below. No charge past ±4 was tried, nor past ±2 in a cell that differs from the clean one only by an O atom or an added H. r²SCAN relaxed the likeliest forms, and any that were built by rule, with the charge +3, +2, +1 or 0 when bare and 0, −1 or −2 with the passivant. In each charge that the bare defect or the passivated one held, it also relaxed any new form among the lowest two that another learned potential found from those forms and 32 or more distortions. For the bare and the passivated defect that search had two rounds, whose starts and forms are counted together, repeats included. The second had more and other distortions, and handed up to twice as many forms to r²SCAN. HSE06 relaxed the lowest of them, and further starts. Each charge's lowest state was then solved again with a free spin and a search for lower electronic states. A charge counts only if it stays at the defect, and its periodic images are removed by this study's own solution of Komsa and Pasquarello's model for layered dielectrics. The single points are only of the charges that HSE06 holds. So small a cell can't show a shallow level. A layer's band edges are calculated apart, in the same functional on a k-mesh, and lined up by the potential at its inner atoms. They are the bulk material's, and lack a thin layer's confinement, though a monolayer's are those of the lone sheet. A crystal's have r²SCAN's shift from spin–orbit coupling, which nothing else has, and a glass's lie in the tails of its bands. No energy has vibrations or temperature.", "known_errors": "Against 10 measured activation energies of H₂'s reaction with dangling bonds and of the H's loss, with zero-point terms, HSE06 was 0.35 eV off on average (16% of their size). That missed our marks, but beat predicting no change between like cases. The others' mean misses were: HISS 0.36 eV (17%), r²SCAN 0.39 eV (18%). At the Si and Ge of a channel, its barriers counted from H₂ in the gas were on average 0.33 eV too low (21%), and its energies to free an H atom 0.48 eV too high (18%). Some of the measured barriers count from H₂ dissolved in the oxide, which could move that first error by 0.1 eV (6%) either way. Those are all in Si, SiGe, SiC or SiO₂, and no other material's, passivant's or step's energy was checked. r²SCAN's anharmonic X–H stretches were on average 2.6% from 12 measured ones, some of them on free surfaces. That failed our check, as it did no better between like cases than predicting no change. Against 10 measured levels of dangling bonds at Si and SiC under SiO₂, HSE06 was 0.58 eV off on average (28% of the gap). That failed our check, as it did no better between like cases than predicting no change. On Si its +1/0 levels were on average 0.31 eV too low (28%), and its 0/−1 levels 0.13 eV too high (12%). On SiC those of a C adatom over a second-layer C, which may not be the measured centre, were 2.01 eV too high (62%). Against 46 measured levels of main-group defects in bulk crystals, placed in the middle of such stacks' channels, HSE06 gave a value for 43, and was 0.13 eV off on average (7% of the gap). That missed our marks, but beat predicting no change between like cases. Against 24 measured levels of transition metals placed likewise, HSE06 was 0.18 eV off on average (13% of the gap). That passed our check. Against 9 measured levels in insulators, which are less surely assigned, HSE06 gave a value for 7, and was 0.54 eV off on average (8% of the insulator's calculated gap), mostly too low. That missed our marks, but beat predicting no change between like cases. Against 36 measured valence offsets at insulators, HSE06 was 0.73 eV off on average (36% of their size), mostly too low. That missed our marks, but beat predicting no change between like cases. HSE06's isotropic hyperfine couplings were a median of 22% from 9 measured ones. That missed our marks, but beat predicting no change between like cases. This stack's HSE06 barrier for electrons from Si₀.₅Ge₀.₅ into amorphous SiO₂, as a mean over its interfaces, is 0.70 eV (23%) under one laboratory's measurement. A 4×4 k-mesh moved r²SCAN's formation energies of seven defects by up to 0.03 eV (about 1%) in a stack on Si that is 12 Å wide, and a Si vacancy's by 0.18 eV (about 5%) in one of 11 Å. The search for forms had one round unless the method says two, and it can miss a lower one, above all in a glass. After one round, a harder search put some charge over 0.1 eV lower in r²SCAN in 18 of 70 random defects, by 0.55 eV on average (19% of those formation energies) and up to 1.3. After two, a third round did so in 8 of 50 others, by 0.47 eV on average (23% of those formation energies) and up to 1.0. A state with fewer than two unpaired electrons had our DFT code's light search for lower electronic states, and its standard one lowered none of 180 such states. In 139 defects, VASP's r²SCAN levels on the same structures differed by 0.02 eV on average (0.8% of the first layer's HSE06 gap). In 73 cases drawn at random, a wider search from another seed found a passivated form over 0.1 eV lower in r²SCAN for 21, by up to 3.44 eV (74% of its binding energy). In 69 cases, VASP's r²SCAN binding energy on the same structures differed by 0.03 eV on average (0.5%).", "notes": ["Bare: At a level outside the gap of Si₀.₅Ge₀.₅, one of the two charges would in time give its carrier to those bands. It stays at the defect here, since this thin cell's gap is wider or its own atoms hold it.", "With the passivant: Other charges were tried only in r²SCAN, which gave none that HSE06 took up. This cell can't show a shallow level."], "conventions": "Edges, levels and orbitals count from each functional's own valence edge of Si₀.₅Ge₀.₅, where that layer comes nearest to the bare defect. A built-in field makes that edge vary with depth, which moves any energy that changes the charge. A binding energy is what it takes to remove the passivant, and a reaction energy is negative where passivation gives energy off. A solid element has its r²SCAN structure, a dense k-mesh, and no spin unless it's Cr, Mn, Fe, Co or Ni. An energy at an edge or at mid-gap has the Fermi level there in Si₀.₅Ge₀.₅, and each defect in its lowest held charge. Atoms keep their numbers in the clean stack, added ones follow those, and z runs across the layers. Each near atom is at its periodic image nearest the defect, so a bond may cross the cell's edge. An IAO charge is an atom's charge in our DFT code's intrinsic atomic orbitals.", "band_edges_eV": {"HSE06": {"Si₀.₅Ge₀.₅": {"valence": 0.0, "conduction": 0.74}, "amorphous SiO₂": {"valence": -3.99, "conduction": 3.48}}, "HISS": {"Si₀.₅Ge₀.₅": {"valence": 0.0, "conduction": 0.98}, "amorphous SiO₂": {"valence": -4.53, "conduction": 4.01}}, "TASK": {"Si₀.₅Ge₀.₅": {"valence": 0.0, "conduction": 0.72}, "amorphous SiO₂": {"valence": -3.8, "conduction": 4.7}}, "r²SCAN": {"Si₀.₅Ge₀.₅": {"valence": 0.0, "conduction": 0.42}, "amorphous SiO₂": {"valence": -3.37, "conduction": 2.99}}, "G₀W₀ from HSE06, in the bulk crystal, on HSE06's scale, with no like correction to the defect's levels": {"known_error": "G₀W₀'s edges aren't shown to be better than the hybrids'. It has no vertex terms or vibrations, its gap of Si is 1.41 eV, or 26% over the 1.12 measured at room temperature, and a start from r²SCAN made seven crystals' gaps 6 to 15% narrower.", "Si₀.₅Ge₀.₅": {"valence": -0.55, "conduction": 0.43}}}, "binding_energy_eV": {"against a free S atom": {"with both in charge 0": {"HSE06": 3.54, "HISS": 3.52, "r²SCAN": 3.71}, "at the valence edge": {"HSE06": 3.54, "HISS": 3.52, "r²SCAN": 3.71}, "at mid-gap": {"HSE06": 3.54, "HISS": 3.52, "r²SCAN": 3.71}, "at the conduction edge": {"HSE06": 3.54, "HISS": 3.52, "r²SCAN": 3.71}}}, "reaction_energy_at_mid-gap_eV": {"exchanging atoms with orthorhombic S₈": {"HSE06": -0.69, "HISS": -0.83, "r²SCAN": -0.76}, "from H₂S, giving off H₂": {"HSE06": -0.27, "HISS": -0.33, "r²SCAN": -0.48}}, "effect on the gap of Si₀.₅Ge₀.₅": {"bare, it is neutral across the gap; with the passivant, it is neutral across the gap": ["HSE06", "HISS", "r²SCAN"]}, "lowest_held_charges_as_the_Fermi_level_rises_through_that_gap": {"bare": {"HSE06": ["0"], "HISS": ["0"], "TASK": ["0"], "r²SCAN": ["0"]}, "passivated": {"HSE06": ["0"], "HISS": ["0"], "r²SCAN": ["0"]}}, "charge_transition_levels_eV": {"bare": {"+1/0": {"HSE06": -1.39, "HISS": -1.3, "TASK": -1.94, "r²SCAN": -1.56}}, "passivated": "No deep level was found."}, "agreement_of_the_functionals": {"spread_of_the_binding_energy_at_mid-gap": "0.19 eV, or 5% of HSE06's binding energy", "all_give_the_reaction_with_the_elements_one_sign": true, "all_give_one_effect_on_the_gap": true}, "bare_at_mid-gap_in_HSE06": [{"charge": "0", "net_spin_moment_mu_B": 0, "atoms": [{"atom": "Si89", "bonds_angstrom": {"O107": 1.636, "Si83": 2.307, "Si104": 2.331, "Ge86": 2.37}, "bond_angles_degrees": [102.7, 103.2, 104.9, 110.4, 112.5, 121.8], "iao_charge": 0.49, "iao_charge_in_the_clean_stack": 0.49}, {"atom": "Si104", "bonds_angstrom": {"O196": 1.64, "O144": 1.65, "Si96": 2.306, "Si89": 2.331}, "bond_angles_degrees": [104.4, 107.4, 107.4, 108.0, 109.8, 119.7], "iao_charge": 1.02, "iao_charge_in_the_clean_stack": 1.02}], "distances_across_the_defect_angstrom": {"Si89–Si104": 2.33}, "largest_move_of_a_host_atom_angstrom": {"within 5 Å": 0.01, "beyond": 0.01}, "included_correction_for_periodic_images_eV": 0.0}], "passivated_in_HSE06": [{"charge": "0", "net_spin_moment_mu_B": 0, "atoms": [{"atom": "S209", "bonds_angstrom": {"Si89": 2.116, "Si104": 2.12}, "bond_angles_degrees": [113.2], "iao_charge": -0.44}, {"atom": "Si89", "bonds_angstrom": {"O107": 1.611, "S209": 2.116, "Si83": 2.28, "Ge86": 2.33}, "bond_angles_degrees": [94.1, 110.3, 111.5, 111.5, 111.7, 116.5], "iao_charge": 0.76, "iao_charge_in_the_clean_stack": 0.49}, {"atom": "Si104", "bonds_angstrom": {"O144": 1.63, "O196": 1.634, "S209": 2.12, "Ge103": 2.341}, "bond_angles_degrees": [100.3, 101.1, 105.9, 111.2, 116.6, 119.1], "iao_charge": 1.21, "iao_charge_in_the_clean_stack": 1.02}, {"atom": "Ge95", "bonds_angstrom": {"Si98": 2.371, "Si85": 2.378, "Si96": 2.395, "Ge84": 2.408}, "bond_angles_degrees": [94.4, 101.9, 103.1, 110.1, 113.8, 133.1], "iao_charge": -0.22, "iao_charge_in_the_clean_stack": -0.16}, {"atom": "Ge103", "bonds_angstrom": {"Si104": 2.341, "Si105": 2.349, "Si96": 2.399, "Si125": 2.401}, "bond_angles_degrees": [93.4, 106.3, 108.4, 110.2, 114.8, 121.3], "iao_charge": -0.39, "iao_charge_in_the_clean_stack": -0.24}, {"atom": "Si96", "bonds_angstrom": {"Ge95": 2.395, "Si87": 2.396, "Ge103": 2.399, "Ge88": 2.445}, "bond_angles_degrees": [98.2, 105.4, 107.5, 109.6, 110.1, 125.4], "iao_charge": 0.1, "iao_charge_in_the_clean_stack": -0.06}], "distances_across_the_defect_angstrom": {"Si89–Si104": 3.54}, "new_bonds_angstrom": {"Si89–S209": 2.12, "Ge95–Si96": 2.4, "Ge103–Si104": 2.34, "Si104–S209": 2.12}, "broken_bonds_angstrom": {"Si89–Si104": 3.54, "Ge95–Ge103": 3.62, "Si96–Si104": 3.45}, "largest_move_of_a_host_atom_angstrom": {"within 5 Å": 1.11, "beyond": 0.4}, "included_correction_for_periodic_images_eV": 0.0, "near_atoms_angstrom": {"S209": [-0.02, -0.7, -0.34], "Si89": [1.05, 0.95, -1.13], "Si104": [-1.03, -0.25, 1.47], "O144": [-1.57, 1.29, 1.47], "O107": [1.84, 1.76, 0.02], "O196": [0.11, -0.63, 2.58], "Ge86": [-0.39, 2.34, -2.32], "Si83": [2.46, -0.35, -2.36], "Si96": [-2.44, -2.39, -0.84], "Si101": [-2.64, 2.33, 0.75], "Ge103": [-2.59, -1.99, 1.52], "Si97": [1.74, 3.04, 1.0], "Si131": [0.86, -2.04, 2.97], "Si87": [-3.11, -0.42, -2.03], "O190": [2.09, -2.42, 1.98], "Ge88": [-0.45, -3.22, -2.01], "Ge75": [0.92, -1.76, -3.5], "Si78": [-1.76, 0.86, -3.53], "O191": [-0.15, -3.32, 2.95], "Si125": [-1.77, -3.59, 3.11], "O174": [-4.28, 0.28, 3.01], "Si105": [-4.65, -1.12, 2.24], "Si74": [3.86, 1.08, -3.53], "Ge95": [-4.13, -4.08, -1.02], "Si85": [-2.98, 5.08, -2.17], "Ge84": [5.05, -3.0, -2.33], "Si98": [5.23, -5.01, 0.54]}}], "higher_forms_with_the_passivant": {"charge 0": {"r²SCAN": [{"eV_higher": 0.87, "net_spin_moment_mu_B": 0, "new_bonds_angstrom": {"Si89–S209": 2.11, "Si104–S209": 2.08}, "broken_bonds_angstrom": {"Si89–Si104": 3.27}}]}}, "charges_tried_and_not_held_with_the_passivant": {"r²SCAN": {"−1": "an electron lay in the stack's own empty states, wholly or in part", "−2": "an electron lay in the stack's own empty states, wholly or in part"}}, "run_times": ["r²SCAN relaxation in our DFT code, 13 runs (208 atoms): 54 to 414 s each on 16 vCPUs (AMD EPYC, AMD EPYC 9755, Intel Xeon).", "search of the defect's forms with the learned potential PET-MAD, 4 runs (208 to 209 atoms): 115 to 295 s each on 16 vCPUs (AMD EPYC, Intel Xeon).", "r²SCAN single point with a search for lower states in our DFT code, 4 runs (208 atoms): 113 to 633 s each on 16 vCPUs (AMD EPYC, Intel Xeon).", "r²SCAN rough single points on the proposed forms in our DFT code, 6 runs (208 to 209 atoms): 28 to 158 s each on 16 vCPUs (AMD EPYC 9755, Intel Xeon, Intel Xeon 6975P-C).", "relaxations with a learned potential, and not DFT, 7 runs (208 to 209 atoms): 4 to 12 s each on one shared H100.", "HSE06 relaxation in our DFT code, 4 runs (208 atoms): 292 to 3,841 s each on 16 vCPUs (AMD EPYC, Intel Xeon).", "HSE06 single point with a search for lower states in our DFT code (208 atoms): 31 s on one H200.", "HSE06 single point with a search for lower states in our DFT code, 4 runs (208 to 209 atoms): 34 to 46 s each on one H100.", "HISS single point with a search for lower states in our DFT code, 4 runs (208 to 209 atoms): 48 to 64 s each on one H100.", "TASK single point with a search for lower states in our DFT code, 2 runs (208 atoms): 12 to 13 s each on one H100.", "TASK single point with a search for lower states in our DFT code (208 atoms): 99 s on 16 vCPUs (AMD EPYC).", "r²SCAN relaxation in our DFT code, 8 runs (208 to 209 atoms): 11 to 25 s each on one H100.", "r²SCAN single point with a search for lower states in our DFT code (209 atoms): 14 s on one H100.", "HSE06 relaxation in our DFT code (209 atoms): 18 s on one H100."]}